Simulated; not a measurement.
{"formula": "NiCl2", "space_group": "R-3m", "property": "electric field gradients and quadrupole couplings", "method": {"name": "r²SCAN+U+rVV10 (U = 2.4 eV on Ni)", "program": "our DFT code", "known_error": "In our tests on 74 crystals, none a known magnet or with a U, 83 quadrupole couplings lay typically 10% from the measured ones, but small ones can be far off, and in four salts with nearly degenerate d orbitals Fe's Mössbauer splittings were mostly 1.6 to 3 times too large."}, "notes": ["The gradients are for atoms at rest. Vzz is the tensor's principal value of largest size. A coupling is the size of eQVzz/h, for the isotope's tabulated quadrupole moment Q (Stone, IAEA, INDC(NDS)-0833, 2021).", "The gradient at Ni is less sure than the known error says. In our repeats of gradients over 0.3 × 10²¹ V/m² that passed our other checks, our DFT code's and VASP's sizes differed by over a quarter at 17 of 48 sites of Ni and 12 of 44 of Ir, against 4% of all others.", "The gradients are those of the magnetic state, whose order, uneven filling of the orbitals or slight distortion can give a site a gradient or an asymmetry that the structure's symmetry forbids. Where it makes a site's atoms differ, the largest is given. An NQR line leaves out the hyperfine field of that order, which would split it.", "The remaining notes are on the crystal's structure and ground state.", "In our tests on five chlorides and bromides, the gap in r²SCAN with a U was up to 1.5 eV too narrow.", "r²SCAN+U+rVV10 can choose the wrong magnetic order, or give one to a crystal that really has none."], "structure": {"cell": {"a": 3.467, "c": 17.229}, "sites": [["Ni", "3a", 0, 0, 0], ["Cl", "6c", 0, 0, 0.2562]], "relaxed_in": "r²SCAN+U+rVV10 (U = 2.4 eV on Ni)", "starting_structure": "a measured one from the Crystallography Open Database"}, "values": {"sites": {"Ni": {"Vzz_1e21_V_per_m2": 0.26, "asymmetry": 0.0, "isotope": "61Ni", "quadrupole_coupling_size_MHz": 1.0, "highest_NQR_line_MHz": 0.5}, "Cl": {"Vzz_1e21_V_per_m2": -3.11, "asymmetry": 0.0, "Vzz_axis": "along c", "isotope": "35Cl", "quadrupole_coupling_size_MHz": 6.14, "highest_NQR_line_MHz": 3.07}}}, "ground_state": {"method": "r²SCAN+U+rVV10", "program": "our DFT code", "energy_above_hull_meV_per_atom": 0, "magnetic_order": "antiferromagnetic"}, "notes_on_the_results": {"notes": ["By Löwdin's projections, Cl's p orbital along the axis of Vzz holds 1.88 electrons, and the two across it 1.83 each on average. These counts move charge from anions to cations, so they compare only between sites with like neighbours, and to about 0.03 electron. In our tests an imbalance of under 0.2 electron followed the gradient poorly."]}, "run_times": {"this_property": ["Our DFT code, r²SCAN+U+rVV10 single point with electric field gradients (6 atoms, 392 k-points, spin-polarised): 18 s on 4 vCPUs (AMD EPYC).", "Our DFT code, r²SCAN+U+rVV10 single point (6 atoms, 392 k-points, spin-polarised): 19 s on 4 vCPUs (AMD EPYC).", "Together these used 2.5 vCPU-minutes."]}}